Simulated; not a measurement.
{"formula": "KScGeS4", "space_group": "P2_1/m", "property": "Bader charges", "method": {"name": "r²SCAN+rVV10, with Bader's analysis of the density", "program": "our DFT code", "known_error": "In our tests on over 100 crystals, our DFT code's and VASP's mean charges of an element differed by 0.01 e in the median, and by about 0.3 e at most, in perchlorates, where our DFT code's match a calculation with all the electrons."}, "notes": ["A Bader charge is not an oxidation state: in a salt it's usually smaller, and in an alloy it also counts how the atoms share the space.", "Our own script averages the atoms' charges, and gives any maximum of the density on a bond between two like atoms of a non-metal or metalloid to those atoms.", "The remaining notes are on the crystal's structure and ground state.", "The gap in r²SCAN+rVV10 is typically 20 to 30% too narrow, by our tests."], "structure": {"cell": {"a": 6.223, "b": 6.593, "c": 8.496, "beta": 108.26}, "sites": [["K", "2e", 0.2566, 0.25, 0.4463], ["Sc", "2e", 0.2814, 0.25, 0.9499], ["Ge", "2e", 0.7343, 0.25, 0.8359], ["S", "2e", 0.9387, 0.25, 0.6705], ["S", "2e", 0.9689, 0.25, 0.0869], ["S", "4f", 0.4891, 0.5046, 0.7991]], "relaxed_in": "r²SCAN+rVV10", "starting_structure": "a calculated one from the Alexandria database"}, "values": {"mean_charges_e": {"K": 0.85, "Sc": 1.89, "Ge": 1.42, "S": -1.04}, "mean_basin_volumes_Å3": {"K": 21.5, "Sc": 10.8, "Ge": 11.8, "S": 30.3}}, "ground_state": {"method": "r²SCAN+rVV10", "program": "our DFT code", "energy_above_hull_meV_per_atom": 43, "magnetic_order": "none"}, "run_times": {"this_property": ["Our DFT code, r²SCAN+rVV10 single point with Bader charges (14 atoms, 120 k-points): 20 s on 16 vCPUs (Intel Xeon)."]}}